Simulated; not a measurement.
{"formula": "Ra2PoO5", "space_group": "C2/c", "property": "relaxed structure and formation energy", "method": {"name": "r²SCAN", "program": "our DFT code", "known_error": "On oxides and halides in our tests, it missed measured formation enthalpies by 0.07 eV per atom and volumes by 1% on average."}, "notes": ["A learned potential took the relaxation's first steps, and DFT finished it. No distortion of lower symmetry was looked for, except any that an order of spins or orbitals brings, so the crystal may be unstable against one.", "The values with spin–orbit coupling rest on a further run, with no atom moved. All the others leave it out. In our tests on six compounds, our DFT code and VASP differed by 0.01 eV per atom on average in the coupling's effect on the formation energy.", "The hull is built from a list of measured and predicted phases of these elements, in the same method. Most of those were relaxed by a learned potential and then loosely by DFT, which in a few left the potential's cell as it was.", "Without spin–orbit coupling, which lowers free atoms of Tl, Pb, Bi and Po, the cohesive energy is too high.", "The density takes Po's mass number as 209.", "A label such as O1 counts that element's sites, in the structure's order.", "The formation energy is relative to bcc Ra, simple cubic Po and O₂ molecules.", "Our list of phases has no other structure of this formula, so none was compared.", "Nearly all the compounds of Po and Ra from which the hull is built are copies of like elements' compounds, so a missing competing phase is likelier than usual.", "Polonium and radium have no stable isotopes, so this crystal is radioactive."], "caution": "Some of these results are doubtful; see the notes after them.", "structure": {"cell": {"a": 13.576, "b": 6.354, "c": 8.034, "beta": 123.58}, "sites": [["Ra", "8f", 0.1627, 0.4953, 0.4823], ["Po", "4a", 0, 0, 0], ["O", "4e", 0, 0.8665, 0.25], ["O", "8f", 0.0551, 0.286, 0.127], ["O", "8f", 0.1701, 0.0974, 0.6273]], "relaxed_in": "r²SCAN", "before_relaxation": {"source": "a guess, made by putting other elements into another crystal's structure, with its cell estimated from like compounds, by learned potentials and a fit to DFT's volumes", "space_group": "C2/c", "cell": {"a": 13.636, "b": 6.319, "c": 8.119, "beta": 123.63}, "sites": [["Ra", "8f", 0.1629, 0.4894, 0.4918], ["Po", "4a", 0, 0, 0], ["O", "4e", 0, 0.8646, 0.25], ["O", "8f", 0.0521, 0.2994, 0.1241], ["O", "8f", 0.1751, 0.0955, 0.6297]]}}, "values": {"formation_energy_eV_per_atom": -1.93, "energy_above_hull_meV_per_atom": 15, "cohesive_energy_eV_per_atom": 4.34, "band_gap_eV": 1.58, "gap_is_direct": true, "least_direct_gap_eV": 1.58, "density_g_per_cm3": 8.52, "volume_Å3_per_atom": 18.05, "magnetic_order": "none", "formation_energy_with_spin_orbit_eV_per_atom": -1.841, "band_gap_with_spin_orbit_eV": 1.56, "least_direct_gap_with_spin_orbit_eV": 1.56, "dimensions_of_bonding": 3, "is_polar": false, "nearest_neighbours_Å": {"Po–O": 2.01, "Ra–O": 2.7}, "neighbours": {"Ra": "7 O at 2.70 to 3.06 Å", "Po": "6 O (2 at 2.01, 2 at 2.04 and 2 at 2.18 Å) [PoO₆ octahedron, angles 86 to 94°]", "O1": "2 Po at 2.18 Å (134° apart) and 2 Ra at 3.06 Å", "O2": "1 Po at 2.01 Å and 3 Ra (1 at 2.70, 1 at 2.73 and 1 at 2.90 Å)", "O3": "1 Po at 2.04 Å and 3 Ra (1 at 2.75, 1 at 2.76 and 1 at 2.91 Å)"}, "shortest_distances_of_other_pairs_Å": {"Ra–Ra": 3.83, "Ra–Po": 3.89}, "lowest_mixture_of_other_formulas": [{"formula": "Ra3PoO6", "space_group": "P2_1/c", "share_of_atoms": 0.625, "formation_energy_eV_per_atom": -2.156, "structure_is_by_analogy": true}, {"formula": "RaPoO3", "space_group": "I4/mcm", "share_of_atoms": 0.312, "formation_energy_eV_per_atom": -1.906, "structure_is_by_analogy": true}, {"formula": "O2", "space_group": "C2/m", "share_of_atoms": 0.062, "formation_energy_eV_per_atom": -0.028, "structure_is_from": "the Materials Project"}], "energy_above_that_mixture_meV_per_atom": 15}, "notes_on_the_results": {"notes": ["Through its 7 O, Ra shares a face with 1 Ra, edges with 4 Ra and 2 Po, and corners with 2 Ra and 4 Po. Through its 6 O, Po shares edges with 4 Ra, and corners with 8 Ra and 2 Po (Po–O–Po 134°).", "The relaxed crystal is itself among the listed phases, one built by analogy with a form of Ba₂TeO₅.", "No moments survive from a start with parallel spins.", "The band gap is direct, at Γ.", "Spin–orbit coupling narrows the gap in r²SCAN little, if at all. In our tests on such compounds of Pb, Bi or Po, that gap was typically 20 to 30% narrower than HSE06's, which may itself be too wide."]}, "run_times": {"relaxation_and_ground_state": ["The learned potential PET-MAD, first guess at the structure, which DFT may not use (16 atoms): 9 s on 4 vCPUs (AMD EPYC).", "Our DFT code, r²SCAN single point, 2 runs (16 atoms): 16 s (24 k-points) and 96 s (36 k-points, spin-polarised) on 4 vCPUs (Intel Xeon).", "Our DFT code, r²SCAN single point (16 atoms, 144 k-points): 24 s on 16 vCPUs (Intel Xeon).", "Our DFT code, r²SCAN relaxation (16 atoms, 36 k-points, 11 steps): 66 s on 16 vCPUs (Intel Xeon).", "Our DFT code, r²SCAN single point with band energies (16 atoms, 36 k-points, bands at 77 k-points): 31 s on 16 vCPUs (Intel Xeon).", "Our DFT code, r²SCAN single point with band energies, 2 runs (16 atoms, 36 k-points): 39 s (bands at 15 k-points) and 52 s (bands at 27 k-points) on 4 vCPUs (Intel Xeon).", "Our DFT code, r²SCAN+SOC single point with band energies (16 atoms, 24 k-points, bands at 10 k-points): 1.9 min on 16 vCPUs (Intel Xeon).", "Together these used 77 vCPU-minutes."]}}